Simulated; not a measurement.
{"series": "Impurities in place of O at interface 1, in a stack of amorphous ZrO₂ between TiN(001) electrodes, by the element", "what_changes": "the element", "about": "These values are gathered from the members' own records, and the series may have further members that aren't given here. A pair of members is compared in the methods that have both. The methods disagree on it if two put it in opposite orders, each by more than any stated margin, and it's otherwise too close to tell if one is within that margin. Signs are counted likewise. A percentage is null where the mean size is within the margin. Agreement between methods doesn't show that they're right.", "quantities": [{"quantity": "the formation energy at the electrode's Fermi level, with atoms from their elements, in eV"}, {"quantity": "the shift of the electron barrier at the nearer interface, in eV", "methods_and_checks": ["Plane-wave PAW DFT, with waves that fade out about a cutoff of 510 eV and end at 561, a shifted 2×2×1 k-mesh and 0.2 eV of Gaussian smearing, extrapolated to none. The meta-GGA r²SCAN relaxed all the atoms, and so did the screened hybrid HSE06 for a defect that was put over 3.5 Å into the oxide. The other values, with the meta-GGA LAK's and the GGA PBEsol's, are single points on r²SCAN's structures. Each functional's last run had a search for lower electronic states, and a free spin unless a note says otherwise. A hybrid gives the oxide the widest gap of these, and is the least suited to the metal. Against 10 measured barriers for electrons, in stacks with stoichiometric interfaces, HSE06 was 1.34 eV off on average (42% of their size), mostly too low. That failed our check, as it did no better between like cases than predicting no change. Against 8 measured barriers for electrons, in stacks with oxidised interfaces, HSE06 was 0.80 eV off on average (25% of their size), mostly too low. That failed our check, as it did no better between like cases than predicting no change. A defect's shift of the barrier had the measured sign in 9 of 9 cases in HSE06, as a median over sites, though 7 of those medians were under 0.1 eV. No formation energy or size of a shift was checked. The cell is neutral, so any charge on the defect comes from the electrodes, whose Fermi level sets it. Every value is for this cell's 8.6 × 10¹³ defects per cm², with no correction to a lone defect. Inside the oxide that density favours smaller charges, lowers a positive defect's levels and raises a negative one's. No value has vibrations or temperature. The site lies 2.0 Å from the electrode's outer plane at interface 1, where O247 had three Zr and one Ti."], "agreement": {"margin": 0.02, "all methods": {"on_each_pair's_order": {"agree": 0, "disagree": 0, "too_close_to_tell": 1}}, "LAK against HSE06": {"on_each_pair's_order": {"agree": 1, "disagree": 0}, "mean_difference": 0.04, "mean_absolute_difference_as_percent_of_the_mean_size": 22.2}, "r²SCAN against HSE06": {"on_each_pair's_order": {"agree": 1, "disagree": 0}, "mean_difference": 0.045, "mean_absolute_difference_as_percent_of_the_mean_size": 25.0}, "PBEsol against HSE06": {"on_each_pair's_order": {"agree": 0, "disagree": 0, "too_close_to_tell": 1}, "mean_difference": 0.07, "mean_absolute_difference_as_percent_of_the_mean_size": 38.9}}}]}